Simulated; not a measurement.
{"formula": "CaZn2(BO3)2", "space_group": "P-3", "property": "band gap under pressure", "method": {"name": "r²SCAN+rVV10, from cells of slightly less and more volume with the shape and atoms relaxed, at 0 K", "program": "dft", "known_error": "In our tests of r²SCAN on nine mostly stiff crystals without moments, the gap's dE/d ln V was on average 1.0 eV from the measured one and its dE/dP 7 meV per GPa, though a soft crystal's error per GPa can be many times that."}, "notes": ["Its molecules, chains or layers are only weakly bound to one another, so the modulus, and any slope per GPa, is rough.", "The remaining notes are on the crystal's structure and ground state.", "The gap in r²SCAN+rVV10 is typically 20 to 30% too narrow, by our tests."], "caution": "Some of these results are doubtful; see the notes after them.", "values": {"gap_slope_with_pressure_meV_per_GPa": 62.7, "gap_slope_with_log_volume_eV": -3.35, "least_direct_gap_slope_with_log_volume_eV": -3.6, "hydrostatic_bulk_modulus_GPa": 53.5}, "structure": {"cell": {"a": 5.063, "c": 5.796}, "sites": [["Ca", "1a", 0, 0, 0], ["Zn", "2d", "1/3", "2/3", 0.2952], ["B", "2d", "1/3", "2/3", 0.757], ["O", "6g", 0.0623, 0.3948, 0.7563]], "relaxed_in": "r²SCAN+rVV10", "starting_structure": "a calculated one from the Alexandria database"}, "ground_state": {"method": "r²SCAN+rVV10", "program": "dft", "energy_above_hull_meV_per_atom": 122, "band_gap_eV": 3.87, "magnetic_order": "none"}, "notes_on_the_results": {"notes": ["With 2% less and more volume (steps of 0.02 in ln V), and the shape and atoms relaxed, the pressure changes by +1.18 and −0.96 GPa, which is a bulk modulus of 53.5 GPa. Each 1% of volume changes a by 0.08% and c by 0.83%.", "The r²SCAN+rVV10 gap changes by +71 meV when squeezed and by −63 meV when stretched, so dE/d ln V is −3.35 eV and dE/dP is 62.7 meV per GPa.", "The least direct gap changes by +76 meV when squeezed and by −68 meV when stretched, so its dE/d ln V is −3.60 eV and its dE/dP is 67.3 meV per GPa.", "In this method a strain lowers the structure's energy, so it is mechanically unstable, and these results are for it with its symmetry kept."]}, "run_times": {"this_property": ["r²SCAN+rVV10 relaxation in a fixed cell, 5 runs (11 atoms, 375 k-points): from 6 s (1 step) to 15 s (5 steps) on 16 vCPUs, summing to 54 s.", "r²SCAN+rVV10 single point with band energies, 3 runs (11 atoms, 81 k-points, bands at 32 k-points): 9 s each on 4 vCPUs (Intel Xeon), summing to 27 s.", "Together these used 16 vCPU-minutes."]}}